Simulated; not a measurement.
{"formula": "Fe2CoNi3", "space_group": "Cmmm", "property": "magnetic ground state among collinear orders", "method": {"name": "r²SCAN", "program": "dft", "known_error": "On metals of V to Ni other than oxides and halides in our tests, it told rightly whether a magnet has a net moment or is an antiferromagnet in 82 of 96, made strong magnets' net moments 14% too large on average, and gave moments to 13 of 22 that have no magnetic order. Its competing phases and elements may have used any of our builds. Put on one zero, their energies agreed within 0.13 meV per atom in nine of ten, but about one magnetic run in fifty ended in another state."}, "notes": ["The moments are spins alone, and a site's is that within a sphere whose radius is about 0.4 of its atom's shortest bond.", "A label such as Ni1 counts that element's sites, in the structure's order.", "Moments that are too large can reverse the polarisation's sign, as they do in iron.", "r²SCAN puts the magnetic metals Cr, Fe and Co too low in energy beside many of their compounds, so one that has been made can seem unstable, most of all where that element is among its competing phases.", "In our tests r²SCAN made most magnetic metals' net moments too large, a few by over half. A weak moment can be several times too large, and even a large one may not be real."], "caution": "Some of these results are doubtful; see the notes after them.", "structure": {"cell": {"a": 3.5, "b": 10.615, "c": 3.556}, "sites": [["Fe", "4i", 0, 0.3384, 0], ["Co", "2a", 0, 0, 0], ["Ni", "2c", 0.5, 0, 0.5], ["Ni", "4j", 0, 0.166, 0.5]], "relaxed_in": "r²SCAN", "starting_structure": "a calculated one from the Alexandria database"}, "values": {"magnetic_order": "ferromagnetic", "kind_of_order_is_decided_in_this_method": true, "net_moment_μB_per_formula_unit": 9.82, "magnetisation_T": 1.73, "site_moments_μB": {"Fe": 3.05, "Co": 1.92, "Ni1": 0.79, "Ni2": 0.79}, "spin_polarisation_at_fermi_level_percent": -47, "list_of_orders": [{"order": "parallel spins", "energy_meV_per_magnetic_atom": 0}, {"order": "spins opposed in none of the Co–Fe pairs at 2.45 Å, all of the Fe–Fe pairs at 2.57 Å, none at 3.43 Å and none at 3.55 Å", "energy_meV_per_magnetic_atom": 102}, {"order": "spins opposed in none of the Co–Fe pairs at 2.45 Å, none of the Fe–Fe pairs at 2.57 Å, none at 3.43 Å and all at 3.55 Å", "energy_meV_per_magnetic_atom": 139}, {"order": "spins opposed in all of the Co–Fe pairs at 2.45 Å, none of the Fe–Fe pairs at 2.57 Å, none at 3.43 Å and all at 3.55 Å (1.5 μB on Co)", "energy_meV_per_magnetic_atom": 209}]}, "ground_state": {"method": "r²SCAN", "program": "dft", "energy_above_hull_meV_per_atom": 53}, "notes_on_the_results": {"notes": ["By their coarse meshes of k-points, the list's energies can be several meV off.", "The polarisation is averaged over about 0.1 eV, and is negative since it favours the minority spin.", "This is the lowest state found from 16 collinear starts. The list's distances and energies, per Fe or Co or Ni atom, are from rougher runs with fewer k-points, on the structure relaxed from parallel spins. With the two compared states relaxed and with the full k-points, the best other state lies 99 meV per Fe or Co or Ni atom higher. The list leaves out further states, from +155 up."]}}